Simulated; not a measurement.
{"formula": "SrGa3Ge", "space_group": "I4mm", "property": "orbital make-up of the electronic states", "method": {"name": "r²SCAN, with Löwdin's projections of the states", "program": "our DFT code", "known_error": "In our tests on 61 crystals, our DFT code and VASP agreed within 0.05 eV on a centre and 1 point on a share nine times in ten, but another choice of orbitals often changes a share by 10 to 60% of itself, and typically moves a centre by 0.1 eV, or by 0.3 for an early metal's d and 0.7 for a metal's p."}, "notes": ["Our DFT code projects the states on free atoms' orbitals, made orthogonal by Löwdin's method, and our own script averages over energy, so counts and shares are approximate.", "A shell's centre is the mean energy of the middle 80% of its filled states, over all its element's atoms, and its marks are the means around their 10% and 90% points. Its count includes its share of the bonds, so a formally empty shell has one too.", "Energies are from the Fermi level, and states are counted down to −17 eV. A shell may have gaps between its marks, so its centre is a mean and needn't be a level. Weight in a distant band can pull a mark far out, and the centre too.", "Densities of states are of both spins, and are converged to about 5%, except beside narrow peaks and in dips. Those at the Fermi level are averaged over about 0.1 eV, so beside a steep edge they take in its tail.", "The rest of the states lies in shells that aren't named, such as most elements' outer s, or in no orbital, as between the atoms. Most metals' empty p shells aren't projected on, so their neighbours' counts and shares take in part of that weight.", "The empty d shell of Sr is projected on for the shares, and not for the counts.", "The d shell of Sr is wide enough to take in part of the neighbours' states, so its weight at the Fermi level can be too high."], "values": {"filled_shells": {"Ga 4s": {"electrons_per_atom": 1.2, "centre_eV": -6.59, "lower_mark_eV": -10.5, "upper_mark_eV": -1.8}, "Ga 4p": {"electrons_per_atom": 2.2, "centre_eV": -3.85, "lower_mark_eV": -9.3, "upper_mark_eV": -1.0}, "Ge 4s": {"electrons_per_atom": 1.3, "centre_eV": -9.07, "lower_mark_eV": -11.2, "upper_mark_eV": -3.8}, "Ge 4p": {"electrons_per_atom": 3.0, "centre_eV": -3.64, "lower_mark_eV": -7.5, "upper_mark_eV": -1.2}}, "states_at_the_fermi_level_per_eV_per_atom": 0.23, "mean_states_per_eV_per_atom_in_ranges_from_the_fermi_level": {"−1.5 to 0 eV": 0.26, "−0.3 to 0 eV": 0.19, "0 to 0.3 eV": 0.28, "0 to 1.5 eV": 0.41}, "shares_at_the_fermi_level_percent": {"Ga 4p": 48, "Ga 4s": 18, "Sr 4d": 13, "Ge 4p": 11, "Ge 4s": 4, "the rest": 6}, "states_at_the_fermi_level_per_eV_per_atom_of_its_element": {"Sr 4d": 0.15, "Ga 4s": 0.069, "Ga 4p": 0.18, "Ge 4s": 0.044, "Ge 4p": 0.13}}, "structure": {"cell": {"a": 4.599, "c": 10.169}, "sites": [["Sr", "2a", 0, 0, 0], ["Ga", "2a", 0, 0, 0.3694], ["Ga", "4b", 0, 0.5, 0.2478], ["Ge", "2a", 0, 0, 0.6182]], "relaxed_in": "r²SCAN", "starting_structure": "a calculated one from the Alexandria database"}, "ground_state": {"method": "r²SCAN", "program": "our DFT code", "energy_above_hull_meV_per_atom": 44, "magnetic_order": "none"}, "notes_on_the_results": {"notes": ["Within 1.5 eV of the Fermi level the density of states, per eV and atom and averaged over about 0.1 eV, is highest (0.56) at +0.95 eV. Within 1.5 eV of the Fermi level it is lowest (0.18) at −0.20 eV."]}, "run_times": {"this_property": ["Our DFT code, r²SCAN single point with density of states, 2 runs (5 atoms, 9×9×9 k-mesh, 16×16×16 k-mesh for the density of states): 63 to 64 s each on 4 vCPUs (AMD EPYC).", "Of these, the runs added for the analysis of the shells (methods run: r²SCAN) used 4.2 vCPU-minutes.", "Of these, the runs added for the analysis of the Fermi level (methods run: r²SCAN) used 4.3 vCPU-minutes.", "A calculation may also rest on runs that weren't added for it."]}}